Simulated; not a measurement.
{"series": "surface segregation, as its sublattice changes (dopant: Si; crystal: GaP; face: (110); cover: none)", "what_changes": "its sublattice", "about": "These values are gathered from the members' own records, and the series may have further members that aren't given here. A pair of members is compared in the methods that have both. The methods disagree on it if two put it in opposite orders, each by more than any stated margin, and it's otherwise too close to tell if one is within that margin. Signs are counted likewise. A percentage is null where the mean size is within the margin. Agreement between methods doesn't show that they're right.", "quantities": [{"quantity": "the segregation energy from a deep layer to the lowest site in the outermost layer of the atoms that it replaces, with any cover left in place, in eV", "methods_and_checks": ["Plane-wave PAW DFT on slabs in the DFT code, with no zero-point terms. The structures were relaxed with r²SCAN+rVV10, and any other method is a single point on those. This sort of step missed our check against measurements. Against 6 measured segregation enthalpies on Si(001) and Ge(001), r²SCAN+rVV10 was off by 0.29 eV on average (53% of their mean size), and too low in 4. On the same structures the error was 0.30 eV (53%) in HSE06-D3(BJ), 0.26 eV (47%) in rev-vdW-DF2, 0.28 eV (51%) in RPBE. Of 9 differences over 0.3 eV between those cases, r²SCAN+rVV10 had the right sign in 8, and was off by 0.39 eV (72%) on average. The references are all one laboratory's, from growth that may not have reached equilibrium, and no compound was checked. RPBE has no dispersion term, so can put a state that dispersion binds, as it does a large adsorbed molecule, far too high. The methods' agreement is therefore also counted without it. "], "members": [{"member": "anion sites", "note": "The program warned of one of its states in HSE06-D3(BJ).", "r²SCAN+rVV10": -0.41, "HSE06-D3(BJ)": -0.73, "rev-vdW-DF2": -0.17, "RPBE": -0.19}, {"member": "cation sites", "note": "On a finer k-mesh, r²SCAN+rVV10 gives -0.73 eV. The program warned of one of its states in HSE06-D3(BJ).", "r²SCAN+rVV10": -0.8, "HSE06-D3(BJ)": -0.86, "rev-vdW-DF2": -0.6, "RPBE": -0.66}], "agreement": {"margin": 0.03, "all methods but RPBE": {"on_each_member's_sign": {"agree": 2, "disagree": 0}, "on_each_pair's_order": {"agree": 1, "disagree": 0}}, "all methods": {"on_each_member's_sign": {"agree": 2, "disagree": 0}, "on_each_pair's_order": {"agree": 1, "disagree": 0}}, "HSE06-D3(BJ) against r²SCAN+rVV10": {"on_each_member's_sign": {"agree": 2, "disagree": 0}, "on_each_pair's_order": {"agree": 1, "disagree": 0}, "mean_difference": -0.19, "mean_absolute_difference_as_percent_of_the_mean_size": 31.4, "mean_absolute_difference_in_changes_between_members_as_percent_of_their_mean_size": 66.7}, "rev-vdW-DF2 against r²SCAN+rVV10": {"on_each_member's_sign": {"agree": 2, "disagree": 0}, "on_each_pair's_order": {"agree": 1, "disagree": 0}, "mean_difference": 0.22, "mean_absolute_difference_as_percent_of_the_mean_size": 36.4, "mean_absolute_difference_in_changes_between_members_as_percent_of_their_mean_size": 10.3}, "RPBE against r²SCAN+rVV10": {"on_each_member's_sign": {"agree": 2, "disagree": 0}, "on_each_pair's_order": {"agree": 1, "disagree": 0}, "mean_difference": 0.18, "mean_absolute_difference_as_percent_of_the_mean_size": 29.8, "mean_absolute_difference_in_changes_between_members_as_percent_of_their_mean_size": 20.5}}}, {"quantity": "the segregation energy from a deep layer to the lowest site in the second outermost layer of the atoms that it replaces, with any cover left in place, in eV", "methods_and_checks": ["Plane-wave PAW DFT on slabs in the DFT code, with no zero-point terms. The structures were relaxed with r²SCAN+rVV10, and any other method is a single point on those. This sort of step missed our check against measurements. Against 6 measured segregation enthalpies on Si(001) and Ge(001), r²SCAN+rVV10 was off by 0.29 eV on average (53% of their mean size), and too low in 4. On the same structures the error was 0.30 eV (53%) in HSE06-D3(BJ), 0.26 eV (47%) in rev-vdW-DF2, 0.28 eV (51%) in RPBE. Of 9 differences over 0.3 eV between those cases, r²SCAN+rVV10 had the right sign in 8, and was off by 0.39 eV (72%) on average. The references are all one laboratory's, from growth that may not have reached equilibrium, and no compound was checked. RPBE has no dispersion term, so can put a state that dispersion binds, as it does a large adsorbed molecule, far too high. The methods' agreement is therefore also counted without it. "], "members": [{"member": "anion sites", "note": "The program warned of one of its states in HSE06-D3(BJ).", "r²SCAN+rVV10": -0.16, "HSE06-D3(BJ)": -0.25, "rev-vdW-DF2": -0.1, "RPBE": -0.08}, {"member": "cation sites", "note": "On a finer k-mesh, r²SCAN+rVV10 gives -0.49 eV. The program warned of one of its states in HSE06-D3(BJ).", "r²SCAN+rVV10": -0.54, "HSE06-D3(BJ)": -0.58, "rev-vdW-DF2": -0.48, "RPBE": -0.5}], "agreement": {"margin": 0.03, "all methods but RPBE": {"on_each_member's_sign": {"agree": 2, "disagree": 0}, "on_each_pair's_order": {"agree": 1, "disagree": 0}}, "all methods": {"on_each_member's_sign": {"agree": 2, "disagree": 0}, "on_each_pair's_order": {"agree": 1, "disagree": 0}}, "HSE06-D3(BJ) against r²SCAN+rVV10": {"on_each_member's_sign": {"agree": 2, "disagree": 0}, "on_each_pair's_order": {"agree": 1, "disagree": 0}, "mean_difference": -0.065, "mean_absolute_difference_as_percent_of_the_mean_size": 18.6, "mean_absolute_difference_in_changes_between_members_as_percent_of_their_mean_size": 13.2}, "rev-vdW-DF2 against r²SCAN+rVV10": {"on_each_member's_sign": {"agree": 2, "disagree": 0}, "on_each_pair's_order": {"agree": 1, "disagree": 0}, "mean_difference": 0.06, "mean_absolute_difference_as_percent_of_the_mean_size": 17.1, "mean_absolute_difference_in_changes_between_members_as_percent_of_their_mean_size": 0.0}, "RPBE against r²SCAN+rVV10": {"on_each_member's_sign": {"agree": 2, "disagree": 0}, "on_each_pair's_order": {"agree": 1, "disagree": 0}, "mean_difference": 0.06, "mean_absolute_difference_as_percent_of_the_mean_size": 17.1, "mean_absolute_difference_in_changes_between_members_as_percent_of_their_mean_size": 10.5}}}]}